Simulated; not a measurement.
{"formula": "CaRuIrSi2", "space_group": "I-4m2", "property": "Mössbauer parameters", "of": {"nucleus": "193Ir"}, "method": {"name": "r²SCAN", "program": "dft", "known_error": "These runs use's own PAW data, which differ from the ground state's."}, "notes": ["Spin–orbit coupling is left out, which can move the gradients at and beside Ir. In our tests it moved some heavy elements' by next to nothing, and Bi's in Bi₂Se₃ by over half."], "structure": {"cell": {"a": 4.146, "c": 9.757}, "sites": [["Ca", "2a", 0, 0, 0], ["Ru", "2c", 0, 0.5, 0.25], ["Ir", "2d", 0, 0.5, 0.75], ["Si", "4e", 0, 0, 0.3683]], "relaxed_in": "r²SCAN", "starting_structure": "a calculated one from the Open Quantum Materials Database"}, "values": {"sites": {"Ir": {"isomer_shift_mm_per_s": 0.11, "quadrupole_splitting_mm_per_s": 2.98, "Vzz_1e21_V_per_m2": 19.3, "asymmetry": 0, "Vzz_axis": "along c"}}}, "ground_state": {"method": "r²SCAN", "program": "dft", "energy_above_hull_meV_per_atom": 0, "magnetic_order": "none"}, "notes_on_the_results": {"notes": ["The parameters are for atoms at rest. Velocities are for the γ ray of 73 keV. The splitting has the sign of eQVzz, for the ground level's tabulated quadrupole moment Q of +751 mb (Stone, IAEA, INDC(NDS)-0833, 2021).", "By Löwdin's projections in the DFT code, Ir's d orbitals hold 8.14 electrons, and dxy + dx²−y² − (dxz + dyz)/2 − dz² is −0.19, with z along the axis of Vzz. These counts move charge from anions to cations, so they compare only between sites with like neighbours, and to about 0.03 electron. A positive imbalance makes Vzz more positive, but uneven p orbitals, which aren't counted, often outweigh it.", "The isomer shift is against Ir metal, from the density at the nucleus by a straight line that is fitted to the measured shifts of 7 sites. So few sites make the known error itself unsure, and five of them are complex ions, which we calculated in salts of our own choice."]}, "run_times": {"this_property": ["r²SCAN single point with electric field gradients (5 atoms, 4,800 k-points): 82 s on 4 vCPUs (Intel Xeon).", "r²SCAN single point with electric field gradients on a coarser k-mesh as a check (5 atoms, 2,025 k-points): 21 s on 4 vCPUs (Intel Xeon).", "r²SCAN single point (5 atoms, 1,125 k-points): 17 s on 4 vCPUs (AMD EPYC).", "Together these used 8.0 vCPU-minutes."]}}